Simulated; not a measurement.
{"series": "Permittivity and gap: anatase TiO₂ with 1 M for Ti and 1 interstitial Li in 16 formula units, in the lowest arrangement found, stress-free", "what_changes": "M", "about": "These values are gathered from the members' own records, and the series may have further members that aren't given here. A pair of members is compared in the methods that have both. The methods disagree on it if two put it in opposite orders, each by more than any stated margin, and it's otherwise too close to tell if one is within that margin. Signs are counted likewise. A percentage is null where the mean size is within the margin. Agreement between methods doesn't show that they're right.", "quantities": [{"quantity": "1000 over the mean static permittivity", "methods_and_checks": ["DFT in VASP at 0 K, in small ordered cells, from structures that the learned potential PET-MAD proposed. Each functional has its own relaxations. A ferroelectric cell's permittivity is that of one frozen domain. So a dopant or strain that makes it more polar can lower it here, and yet raise it at room temperature, by bringing the Curie point nearer. No such permittivity has a check against measurements. Of the checks against measurements that bear on such cells, r²SCAN+rVV10 passed 1 and missed 3, as the members' records say. It missed the check of changes with doping and alloying. A doped cell is one arrangement in one shape of cell, either of which can decide the sign of a change."], "agreement": {"margin": 0.4, "all methods": {"on_each_pair's_order": {"agree": 12, "disagree": 2, "too_close_to_tell": 1}}}}, {"quantity": "the permittivity between fields of ±1 MV/cm along the most polarisable axis", "methods_and_checks": ["DFT in VASP at 0 K, in small ordered cells, from structures that the learned potential PET-MAD proposed. Each functional has its own relaxations. Of the checks against measurements that bear on such cells, r²SCAN+rVV10 passed none and missed 1, as the members' records say. A doped cell is one arrangement in one shape of cell, either of which can decide the sign of a change."], "agreement": {"margin": 2.5, "all methods": {"on_each_pair's_order": {"agree": 14, "disagree": 0, "too_close_to_tell": 1}}}}, {"quantity": "the gap, in eV", "methods_and_checks": ["DFT in VASP at 0 K, in small ordered cells, from structures that the learned potential PET-MAD proposed. Each functional has its own relaxations, but for the hybrids and any G₀W₀, which are on the r²SCAN+rVV10 structures. Of the checks against measurements that bear on such cells, HSE06 passed 1 and missed none, as the members' records say. A doped cell is one arrangement in one shape of cell, either of which can decide the sign of a change."], "agreement": {"margin": 0.02, "all methods": {"on_each_pair's_order": {"agree": 7, "disagree": 0, "too_close_to_tell": 8}}}}]}